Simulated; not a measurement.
{"formula": "Ba3Hf2O7", "space_group": "I4/mmm", "property": "point defect", "of": {"defect": "Cl on O's site", "site": ["O", "4e", 0, 0, 0.3078]}, "method": {"name": "HSE06 supercell at one k-point, with the atoms held where r²SCAN left them after a search in PBEsol, and corrected for its size", "program": "VASP 6.6.1, with our DFT code for the band gap and the permittivities, and pydefect 0.10.1 for the correction"}, "notes": ["Only the nearest neighbours are listed, so longer bonds may be left out.", "The remaining notes are on the crystal's structure and ground state.", "The gap in r²SCAN is typically 20 to 30% too narrow, by our tests."], "caution": "Some of these results are doubtful; see the notes after them.", "structure": {"cell": {"a": 4.174, "c": 21.815}, "sites": [["Ba", "2a", 0, 0, 0], ["Ba", "4e", 0, 0, 0.1861], ["Hf", "4e", 0, 0, 0.4032], ["O", "2b", 0, 0, 0.5], ["O", "4e", 0, 0, 0.3078], ["O", "8g", 0, 0.5, 0.0958]], "relaxed_in": "r²SCAN", "starting_structure": "a calculated one from the Materials Project"}, "values": {"host_band_gap_eV": 5.19, "stable_charges": [1, 0], "transition_levels": [{"charges": "+1/0", "above_valence_band_eV": 5.19, "below_conduction_band_eV": 0.0, "kind": "shallow donor"}]}, "ground_state": {"method": "r²SCAN", "program": "our DFT code", "energy_above_hull_meV_per_atom": 0, "magnetic_order": "none"}, "notes_on_the_results": {"notes": ["Charges from +1 to −1 were calculated, in a supercell of 108 atoms whose images lie 12.5 Å apart. There, at one mean-value k-point, away from Γ, VASP relaxed eleven defect structures with PBEsol, and then, with r²SCAN, the best at each charge that the defect held. A relaxation stops, often at its first step in the second functional, once it is predicted to gain under 4 meV more in the first or 8 meV in the second, and that gain is counted. One that runs out of steps may have up to 50 meV left. The size correction (after Kumagai and Oba) uses a static permittivity of 22 to 34 by axis. Of three sites it is on the one that is lowest at a charge of +1, by 0.94 and 1.94 eV in PBEsol. Its other charges were started only there, and on another site its levels may differ.", "VASP then ran HSE06 on two of the defect's structures and on the perfect cell, with the atoms held. Those are the states that were stable in r²SCAN or might become so, and the hybrid hasn't tested any other charge. The valence-band top is the perfect cell's highest level, moved by r²SCAN's step from its k-point to the true top, and the gap of 5.2 eV is HSE06's by our DFT code. These values leave out spin–orbit coupling, which narrows the ground state's gap by 0.04 eV.", "As the Fermi level rises through the gap, the defect's charge goes from +1 to 0. (+1/0) is shallow: no deeper state of its electron was found, and a hydrogen-like model with a calculated band mass of 0.51 free-electron masses binds it by under 0.01 eV. No negative state was found to be stable in the gap.", "Counting from the valence-band top, the study from r²SCAN's energies, in the same gap, has (+1/0) shallow, under 0.01 eV from the conduction-band bottom by a hydrogen-like model.", "At a charge of +1, it has 1 Hf at 2.58 Å, 5 Ba at 2.79 to 3.11 Å and 4 O at 3.12 Å, where O had 1 Hf at 2.08 Å, 5 Ba at 2.66 to 2.95 Å and 4 O at 2.96 Å, and lies 0.3 Å off the site.", "In HSE06 some of the charge is in a band at a charge of 0, so that state is left out.", "At a charge of −1 the extra electrons spread widely from each of the search's usual starting structures that settled in PBEsol, whose conduction band lies too low. So three distorted starting structures were relaxed again at a k-point where that band lies 0.19 eV higher. None gave a settled structure with those electrons localised in the gap. A DX centre isn't ruled out.", "These further numbers aren't settled. A state at a charge of 0 isn't counted, since some of the charge is in a band. If it is counted, then by HSE06's own states, at +1 and 0, (+1/0) lies 0.13 eV below the conduction-band bottom. The energy of so spread an electron depends on the cell. At its one k-point, the perfect crystal's lowest empty level lies 0.09 eV above the conduction-band bottom, and the electron gains up to 0.08 eV by exchange with itself.", "A shallow level's depth isn't the hybrid's own, since the model takes its mass and permittivity from the study in r²SCAN. HSE06 often makes so wide a gap too narrow, by a few tenths of an eV or, in the widest, by over 2 eV, so levels may lie further from one edge or both than is given, and one just inside the true gap may be missed."], "on_the_method": {"known_error": "Twenty donors' levels were 0.13 eV from measured ones on average, but the eight deeper than 0.1 eV were 0.3 off and the worst 1.2."}}, "run_times": {"this_property": ["Our DFT code, r²SCAN single point (12 atoms, 64 k-points): 14 s on 4 vCPUs (AMD EPYC 7R43).", "Our DFT code, HSE06 single point with band energies (12 atoms, 25 k-points, bands at 5 k-points): 24 s on 16 vCPUs (AMD EPYC).", "Our DFT code, r²SCAN single point with band energies (12 atoms, 147 k-points, bands at 4 k-points): 14 s on 4 vCPUs (Intel Xeon Platinum 8488C).", "Our DFT code, r²SCAN DFPT Γ-point phonons, permittivity and Born charges with their ground state (12 atoms, 64 k-points, further k-points of its own for the field's response): 27 s on 16 vCPUs (Intel Xeon).", "pydefect, finite-size charge corrections, 12 runs: 2 to 4 s each on 4 vCPUs, summing to 31 s.", "Its runs, timed or not, include those on the perfect crystal, and the semilocal search for the defect's structures."]}}